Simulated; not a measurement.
{"material": "amorphous Al₀.₈Ta₀.₂O₁.₇ on monolayer WS₂", "family": "amorphous insulators on monolayer channels", "design": {"channel": "WS2", "host": "Al", "guest": "Ta", "share": 0.2, "nitrogen": 0}, "what": "one periodic stack of amorphous Al₀.₈Ta₀.₂O₁.₇ and monolayer WS₂, with two interfaces", "formula": "Al37Ta9W12H8O82S24", "method": "A stack is periodic, with one perfect trigonal prismatic sheet of 12 formula units between the two faces of a film of the insulator. The film was melted and quenched alone by the learned potential PET-MAD, with every mass set to 25 u, and four hydrogens on each face, which extra anions balance (two H₂O in an oxide). Restraints kept it within 21 Å, the anions apart, and each hydrogen on an anion near its face. That potential, with D3's dispersion, laid the sheet on the film and set the stack's height. Then r²SCAN+rVV10 relaxed its atoms for up to about eight steps at Γ, and r²SCAN at one other k-point lined up the sheet and the film's middle by the potentials at their atoms. The insulator's edges are medians over 6 cells of the glass alone, which PET-MAD quenched and r²SCAN relaxed. They are from PBE0 with 1/ε∞ of exact exchange, in one snapshot of PET-MAD's zero-point and 300 K vibrations. The sheet is cut from the 2H crystal, as r²SCAN+rVV10 relaxes that. Its edges are the free sheet's in HSE06, each moved as spin–orbit coupling moves r²SCAN's. The code is our DFT code, but for the crystal, the spin–orbit shifts and the glass's ε∞, which are VASP's.", "check_against_measurements": {"summary": "This method failed its check, against 20 barriers for holes by photoemission on MoS₂ and WS₂ of one or more layers. A change of insulator was 1.31 eV off (root mean square), where 0.5 was allowed and predicting no change gives 1.28. The values were 1.0 eV off, and the worst, one each of TiO₂ and ZnO, 2.5 eV. Three changes of channel on silica were 0.95 eV off, against 0.57. Six conduction edges by internal photoemission were from 0.4 eV too low to 1.4 eV too high. These figures are from before hydrogen was tethered to the anions in the melt. The channel's gap, which the barrier for electrons subtracts, is unchecked, as are the density, the permittivity and the bonds.", "properties": {}}, "caveats": ["The barriers rest on the dipoles of the film's faces, which the potential and the assumed amount of hydrogen set, and the standard errors leave that out. The potential feels no long-range field, and nothing keeps a film unpolarised. So a stack's barriers are for the film's middle, between faces whose own can differ by 2 eV. An insulator that is grown on a sheet may meet it quite differently, and its screening of the sheet's gap isn't included.", "A stack has a gap if r²SCAN gives it over 0.3 eV at its one k-point. The others are averaged in, and the mean is unsound if they are the majority.", "By our own rule, a cell is partly crystallised if its cations' strongest Bragg peak is over half a perfect crystal's. Glassy ones have 0.15 to 0.4 of it, and some lie between.", "The hybrid's gaps of these glasses can miss those of real films by about 2 eV either way. Silica's is 9.9 eV against a measured 8.9 (Afanas'ev and Stesmans, 2000).", "The quick quench leaves defects in some films, such as molecules of water, or silicon with under four anions."], "against_photoemission": "This very pair wasn't compared. In the check's Al₂O₃ on monolayer WS₂, the barrier for holes is 0.32 eV above one group's measured value. This design may miss by another amount.", "this_stack": {"electron_barrier_ev": 1.137, "hole_barrier_ev": 3.861, "r2scan_gap_at_one_k_point_ev": 2.252}, "mean_of_all_stacks": {"electron_barrier_ev": 1.822, "hole_barrier_ev": 3.184, "percent_with_a_gap": 100.0}, "partly_crystallised": false, "strongest_bragg_peak_of_the_cations": 0.17, "closest_pair_across_without_hydrogen": {"atoms": "S–O", "angstrom": 2.96}, "hydrogens_on_no_anion": 0, "oxygens_with_two_or_more_hydrogens": 0, "quench_ps": 14.1, "structure_from_learned_potential": {"lattice_angstrom": [[10.97, 0.0, 0.0], [-5.485, 9.5, 0.0], [0.0, 0.0, 26.728]], "sites_fractional": [["W", 0.1542, 0.6516, 0.0598], ["S", 0.8222, 0.321, 0.9991], ["S", 0.8221, 0.32, 0.1161], ["W", 0.3215, 0.9872, 0.0586], ["S", 0.9908, 0.6536, 0.0008], ["S", 0.9868, 0.6534, 0.1172], ["W", 0.156, 0.1533, 0.0576], ["S", 0.8224, 0.8189, 0.9991], ["S", 0.8221, 0.8206, 0.1159], ["W", 0.3224, 0.4868, 0.058], ["S", 0.9891, 0.1533, 0.9989], ["S", 0.9878, 0.1531, 0.115], ["W", 0.4891, 0.8192, 0.0588], ["S", 0.1558, 0.488, 0.9999], ["S", 0.1545, 0.4838, 0.1169], ["W", 0.4893, 0.3207, 0.0575], ["S", 0.1558, 0.9864, 0.9996], ["S", 0.1551, 0.9877, 0.1165], ["W", 0.6552, 0.653, 0.0576], ["S", 0.3225, 0.3207, 0.9991], ["S", 0.3222, 0.3196, 0.1159], ["W", 0.8218, 0.9861, 0.0573], ["S", 0.4886, 0.654, 0.9997], ["S", 0.4897, 0.6529, 0.1167], ["W", 0.6555, 0.1533, 0.0575], ["S", 0.3196, 0.8173, 0.0024], ["S", 0.3228, 0.8211, 0.1175], ["W", 0.8219, 0.4867, 0.058], ["S", 0.4876, 0.1523, 0.9995], ["S", 0.4895, 0.1546, 0.116], ["W", 0.9894, 0.8203, 0.0581], ["S", 0.6564, 0.4873, 0.9993], ["S", 0.6554, 0.4874, 0.1162], ["W", 0.9885, 0.3202, 0.0574], ["S", 0.6539, 0.9848, 0.9995], ["S", 0.6568, 0.9876, 0.1161], ["O", 0.7755, 0.4236, 0.2769], ["O", 0.1357, 0.8359, 0.7829], ["O", 0.9432, 0.5101, 0.6197], ["Al", 0.8877, 0.8141, 0.6932], ["O", 0.875, 0.9712, 0.6865], ["Al", 0.2255, 0.9797, 0.7385], ["O", 0.2133, 0.5004, 0.7828], ["O", 0.7066, 0.3891, 0.391], ["O", 0.1286, 0.1406, 0.2084], ["Al", 0.5178, 0.6024, 0.8435], ["O", 0.4952, 0.2658, 0.5306], ["O", 0.5756, 0.2218, 0.781], ["O", 0.5823, 0.8624, 0.5294], ["O", 0.9671, 0.2504, 0.6273], ["O", 0.0468, 0.5741, 0.8362], ["O", 0.3121, 0.7852, 0.8168], ["Al", 0.3333, 0.654, 0.2915], ["O", 0.4844, 0.8658, 0.4281], ["Al", 0.3416, 0.2387, 0.505], ["Al", 0.4278, 0.7796, 0.4892], ["Al", 0.6003, 0.6589, 0.3367], ["Al", 0.2806, 0.4526, 0.5207], ["Al", 0.5951, 0.6246, 0.5801], ["O", 0.1702, 0.4862, 0.2946], ["Al", 0.6499, 0.5085, 0.3981], ["O", 0.347, 0.1628, 0.7061], ["O", 0.7269, 0.7226, 0.5341], ["Al", 0.178, 0.3873, 0.7361], ["O", 0.6705, 0.5258, 0.609], ["O", 0.7933, 0.2801, 0.6899], ["Al", 0.421, 0.0868, 0.6673], ["Al", 0.3306, 0.834, 0.3933], ["O", 0.2809, 0.3166, 0.754], ["O", 0.5391, 0.4837, 0.7998], ["O", 0.0789, 0.9113, 0.6975], ["Al", 0.8327, 0.6734, 0.4997], ["O", 0.1853, 0.7874, 0.4335], ["O", 0.891, 0.0492, 0.5425], ["Ta", 0.9778, 0.4212, 0.6772], ["O", 0.8785, 0.353, 0.4667], ["O", 0.7408, 0.7475, 0.741], ["Al", 0.1021, 0.9217, 0.6267], ["O", 0.0019, 0.2695, 0.72], ["O", 0.6066, 0.6155, 0.8974], ["Al", 0.8496, 0.6035, 0.6314], ["O", 0.5809, 0.776, 0.8127], ["O", 0.2948, 0.9446, 0.3561], ["O", 0.024, 0.5553, 0.7256], ["O", 0.3201, 0.7731, 0.2541], ["O", 0.8926, 0.5691, 0.5256], ["O", 0.7255, 0.1218, 0.3977], ["Al", 0.5446, 0.4001, 0.6525], ["O", 0.0898, 0.3986, 0.54], ["Al", 0.8037, 0.2996, 0.4056], ["O", 0.3095, 0.8218, 0.5179], ["O", 0.1922, 0.4218, 0.3836], ["O", 0.3372, 0.5976, 0.4717], ["Ta", 0.0436, 0.1835, 0.5779], ["Al", 0.343, 0.4864, 0.4215], ["O", 0.1447, 0.8641, 0.5635], ["O", 0.8384, 0.5737, 0.795], ["O", 0.7553, 0.645, 0.4399], ["O", 0.8593, 0.6134, 0.9021], ["O", 0.0941, 0.0755, 0.6131], ["O", 0.4325, 0.4706, 0.6531], ["O", 0.3418, 0.3739, 0.4686], ["Al", 0.1132, 0.5356, 0.3514], ["O", 0.4151, 0.8979, 0.8982], ["Ta", 0.1051, 0.8582, 0.3393], ["Ta", 0.3951, 0.6198, 0.6523], ["O", 0.6944, 0.824, 0.3685], ["O", 0.2777, 0.9556, 0.6363], ["Al", 0.8634, 0.5062, 0.8553], ["O", 0.2001, 0.4894, 0.6752], ["Al", 0.7127, 0.5695, 0.7513], ["Al", 0.1168, 0.1191, 0.272], ["Ta", 0.1653, 0.8791, 0.4906], ["Al", 0.7551, 0.8944, 0.5164], ["O", 0.28, 0.2793, 0.2997], ["Al", 0.6251, 0.8126, 0.749], ["Al", 0.8345, 0.5025, 0.3337], ["O", 0.0227, 0.6584, 0.3328], ["O", 0.5812, 0.4126, 0.7171], ["Al", 0.5614, 0.0574, 0.7603], ["Al", 0.5606, 0.8934, 0.5964], ["O", 0.9349, 0.4183, 0.3634], ["Al", 0.0216, 0.6503, 0.7787], ["O", 0.5931, 0.7512, 0.6203], ["Al", 0.5705, 0.2001, 0.5707], ["O", 0.5015, 0.5322, 0.3886], ["Ta", 0.9145, 0.4093, 0.5315], ["O", 0.9216, 0.7854, 0.6245], ["O", 0.4387, 0.1411, 0.8761], ["O", 0.2981, 0.0901, 0.7959], ["O", 0.9773, 0.8352, 0.484], ["O", 0.6794, 0.0002, 0.7379], ["Al", 0.4732, 0.8261, 0.848], ["Al", 0.2217, 0.599, 0.8311], ["O", 0.2878, 0.6892, 0.3551], ["O", 0.4155, 0.5516, 0.5636], ["Al", 0.3112, 0.8749, 0.5834], ["Ta", 0.8248, 0.1063, 0.6836], ["Al", 0.8254, 0.8195, 0.4107], ["Ta", 0.429, 0.29, 0.7653], ["O", 0.9893, 0.8836, 0.383], ["O", 0.3744, 0.6285, 0.8662], ["O", 0.4159, 0.984, 0.7205], ["O", 0.5331, 0.2401, 0.6326], ["O", 0.7533, 0.2718, 0.56], ["O", 0.2587, 0.0682, 0.4789], ["O", 0.149, 0.8832, 0.8877], ["O", 0.7289, 0.6002, 0.3406], ["Ta", 0.2825, 0.9381, 0.8441], ["Al", 0.1598, 0.3344, 0.3241], ["O", 0.1012, 0.954, 0.2841], ["Al", 0.6045, 0.1931, 0.8451], ["O", 0.7742, 0.9156, 0.4519], ["O", 0.4811, 0.6381, 0.2929], ["O", 0.3704, 0.7651, 0.6141], ["O", 0.4926, 0.0161, 0.5803], ["O", 0.832, 0.6222, 0.6965], ["O", 0.7535, 0.3304, 0.8671], ["O", 0.0235, 0.17, 0.3103], ["O", 0.5592, 0.0149, 0.825], ["O", 0.4729, 0.7111, 0.7112], ["O", 0.225, 0.2695, 0.5454], ["Al", 0.6687, 0.9493, 0.4071], ["O", 0.6939, 0.0274, 0.633], ["H", 0.1284, 0.2219, 0.1955], ["H", 0.3569, 0.7989, 0.2209], ["H", 0.3681, 0.3375, 0.2831], ["H", 0.8066, 0.3607, 0.2656], ["H", 0.9387, 0.708, 0.9021], ["H", 0.3615, 0.8397, 0.9262], ["H", 0.4421, 0.1408, 0.9125], ["H", 0.6955, 0.6157, 0.8986]]}, "structure_after_r2scan": {"lattice_angstrom": [[10.97, 0.0, 0.0], [-5.485, 9.5, 0.0], [0.0, 0.0, 26.728]], "sites_fractional": [["W", 0.1351, 0.6319, 0.0599], ["S", 0.8026, 0.3007, 0.9996], ["S", 0.8025, 0.2993, 0.1172], ["W", 0.3017, 0.9667, 0.0591], ["S", 0.971, 0.6333, 0.0011], ["S", 0.9685, 0.6329, 0.1183], ["W", 0.1362, 0.1333, 0.0586], ["S", 0.8035, 0.799, 0.9997], ["S", 0.8023, 0.7999, 0.1172], ["W", 0.3031, 0.467, 0.0585], ["S", 0.9694, 0.133, 0.9995], ["S", 0.9678, 0.1327, 0.1162], ["W", 0.47, 0.7996, 0.059], ["S", 0.1362, 0.4676, 0.0], ["S", 0.1356, 0.4643, 0.1177], ["W", 0.47, 0.3009, 0.0584], ["S", 0.1357, 0.9665, 0.0002], ["S", 0.1359, 0.9676, 0.1179], ["W", 0.6361, 0.6329, 0.0583], ["S", 0.3029, 0.3004, 0.9996], ["S", 0.3035, 0.3005, 0.1169], ["W", 0.8022, 0.9658, 0.0581], ["S", 0.4696, 0.6337, 0.9998], ["S", 0.4697, 0.6327, 0.1175], ["W", 0.6365, 0.1331, 0.0583], ["S", 0.3006, 0.7979, 0.0017], ["S", 0.3032, 0.8004, 0.118], ["W", 0.8027, 0.4667, 0.0589], ["S", 0.4685, 0.1328, 0.0001], ["S", 0.4701, 0.134, 0.1171], ["W", 0.97, 0.8001, 0.0591], ["S", 0.637, 0.4669, 0.9997], ["S", 0.6359, 0.4667, 0.1174], ["W", 0.9689, 0.2999, 0.0581], ["S", 0.6356, 0.9656, 0.9996], ["S", 0.6369, 0.967, 0.1172], ["O", 0.7785, 0.4372, 0.2782], ["O", 0.1398, 0.8419, 0.7817], ["O", 0.9515, 0.5085, 0.6173], ["Al", 0.8827, 0.8087, 0.6878], ["O", 0.868, 0.9627, 0.6782], ["Al", 0.1991, 0.9939, 0.7429], ["O", 0.2188, 0.4917, 0.7837], ["O", 0.7137, 0.4018, 0.3919], ["O", 0.1189, 0.1429, 0.2094], ["Al", 0.5171, 0.6006, 0.8453], ["O", 0.4986, 0.2684, 0.5277], ["O", 0.5748, 0.2197, 0.7814], ["O", 0.5863, 0.8721, 0.5304], ["O", 0.9747, 0.2586, 0.626], ["O", 0.0535, 0.5775, 0.8335], ["O", 0.3173, 0.7878, 0.8136], ["Al", 0.3371, 0.6643, 0.2922], ["O", 0.4899, 0.8751, 0.4296], ["Al", 0.3464, 0.2451, 0.502], ["Al", 0.4318, 0.7866, 0.4902], ["Al", 0.6071, 0.6715, 0.3366], ["Al", 0.2854, 0.4583, 0.5197], ["Al", 0.597, 0.6291, 0.58], ["O", 0.1751, 0.4955, 0.2952], ["Al", 0.6558, 0.5203, 0.3988], ["O", 0.3495, 0.1369, 0.7117], ["O", 0.7315, 0.7318, 0.5353], ["Al", 0.187, 0.3886, 0.7339], ["O", 0.6742, 0.5284, 0.6062], ["O", 0.8028, 0.2854, 0.6924], ["Al", 0.4297, 0.0827, 0.6665], ["Al", 0.3351, 0.841, 0.3945], ["O", 0.2869, 0.3107, 0.7449], ["O", 0.5237, 0.47, 0.8033], ["O", 0.0677, 0.9185, 0.6982], ["Al", 0.8384, 0.6826, 0.5015], ["O", 0.1905, 0.789, 0.4354], ["O", 0.9003, 0.0534, 0.5433], ["Ta", 0.9851, 0.424, 0.6772], ["O", 0.8843, 0.3714, 0.4691], ["O", 0.7476, 0.7446, 0.7389], ["Al", 0.1092, 0.9315, 0.6277], ["O", 0.0114, 0.2711, 0.7173], ["O", 0.6076, 0.6116, 0.8981], ["Al", 0.8578, 0.605, 0.6239], ["O", 0.5882, 0.7741, 0.8134], ["O", 0.2986, 0.9532, 0.3587], ["O", 0.0341, 0.5644, 0.7236], ["O", 0.3184, 0.7875, 0.2595], ["O", 0.8939, 0.5785, 0.5318], ["O", 0.7321, 0.1334, 0.4018], ["Al", 0.5522, 0.4083, 0.6521], ["O", 0.0947, 0.404, 0.5401], ["Al", 0.8096, 0.3122, 0.4079], ["O", 0.3127, 0.826, 0.5201], ["O", 0.1969, 0.4292, 0.3835], ["O", 0.3422, 0.6058, 0.4714], ["Ta", 0.0527, 0.191, 0.5774], ["Al", 0.3488, 0.4969, 0.4207], ["O", 0.1601, 0.8889, 0.5637], ["O", 0.8443, 0.5727, 0.7912], ["O", 0.7604, 0.6545, 0.4416], ["O", 0.8574, 0.6111, 0.8976], ["O", 0.108, 0.0896, 0.6149], ["O", 0.4482, 0.4872, 0.6535], ["O", 0.3473, 0.3821, 0.4668], ["Al", 0.1188, 0.5426, 0.3527], ["O", 0.4192, 0.8994, 0.8957], ["Ta", 0.1104, 0.8656, 0.3399], ["Ta", 0.4061, 0.6332, 0.6553], ["O", 0.6994, 0.8353, 0.3696], ["O", 0.2733, 0.9429, 0.6422], ["Al", 0.8689, 0.5054, 0.8523], ["O", 0.2098, 0.4961, 0.6758], ["Al", 0.7247, 0.5688, 0.746], ["Al", 0.1184, 0.1255, 0.2728], ["Ta", 0.174, 0.8891, 0.4908], ["Al", 0.7589, 0.9022, 0.5177], ["O", 0.2839, 0.2876, 0.2981], ["Al", 0.6414, 0.8192, 0.7511], ["Al", 0.841, 0.5127, 0.3351], ["O", 0.028, 0.666, 0.3337], ["O", 0.5821, 0.4101, 0.7176], ["Al", 0.5954, 0.0745, 0.7572], ["Al", 0.5653, 0.9023, 0.5976], ["O", 0.9404, 0.4271, 0.365], ["Al", 0.0296, 0.6554, 0.7771], ["O", 0.5984, 0.7582, 0.6204], ["Al", 0.57, 0.2064, 0.5708], ["O", 0.508, 0.5441, 0.3883], ["Ta", 0.9187, 0.4174, 0.5351], ["O", 0.9329, 0.7884, 0.6211], ["O", 0.4448, 0.1405, 0.8751], ["O", 0.2862, 0.0963, 0.8001], ["O", 0.9853, 0.8415, 0.4857], ["O", 0.7167, 0.0101, 0.7426], ["Al", 0.4791, 0.8286, 0.8458], ["Al", 0.2273, 0.6003, 0.829], ["O", 0.2935, 0.6961, 0.3568], ["O", 0.421, 0.5557, 0.562], ["Al", 0.3128, 0.8785, 0.5856], ["Ta", 0.8328, 0.1069, 0.6815], ["Al", 0.8299, 0.8278, 0.4112], ["Ta", 0.4325, 0.2895, 0.7677], ["O", 0.9945, 0.8897, 0.3843], ["O", 0.3771, 0.6328, 0.8655], ["O", 0.5026, 0.0113, 0.7039], ["O", 0.5236, 0.2443, 0.6314], ["O", 0.7532, 0.2773, 0.5606], ["O", 0.2646, 0.0759, 0.4748], ["O", 0.1528, 0.8787, 0.8862], ["O", 0.7374, 0.6148, 0.342], ["Ta", 0.287, 0.9397, 0.8433], ["Al", 0.1655, 0.343, 0.3238], ["O", 0.1076, 0.9627, 0.2852], ["Al", 0.61, 0.1901, 0.8448], ["O", 0.7793, 0.9233, 0.4532], ["O", 0.4874, 0.653, 0.2933], ["O", 0.3765, 0.7697, 0.6146], ["O", 0.4921, 0.0233, 0.584], ["O", 0.831, 0.617, 0.6896], ["O", 0.7636, 0.3287, 0.8629], ["O", 0.0286, 0.1776, 0.3125], ["O", 0.5709, 0.0169, 0.8222], ["O", 0.486, 0.7237, 0.7138], ["O", 0.2306, 0.2741, 0.543], ["Al", 0.675, 0.9598, 0.4089], ["O", 0.7076, 0.0402, 0.6293], ["H", 0.1018, 0.2147, 0.1969], ["H", 0.3343, 0.8084, 0.2245], ["H", 0.3712, 0.3426, 0.2805], ["H", 0.8088, 0.3778, 0.263], ["H", 0.9363, 0.7056, 0.9002], ["H", 0.3672, 0.8423, 0.9243], ["H", 0.4448, 0.1397, 0.9115], ["H", 0.6958, 0.6102, 0.8987]]}, "definitions": "The barrier for holes is the channel's valence edge less the insulator's, and that for electrons is the insulator's conduction edge less the channel's. By our own rule, the glass's valence edge passes over one filled level for every 20 anions, which in oxides usually puts it 0.2 to 0.7 eV under the highest, and with nitrogen can put it further. Its conduction edge passes over up to as many empty levels that are spread over fewer than ten atoms.", "run_times": ["r²SCAN and HSE06 on the channel in our DFT code, 2 runs (3 to 12 atoms): 22 to 28 s each on 16 vCPUs (AMD EPYC, Intel Xeon).", "melt, quench and vibrations of the glass with PET-MAD, 6 runs (119 atoms): 1,177 to 2,408 s each on 4 vCPUs (AMD EPYC, Intel Xeon).", "r²SCAN relaxation of the glass in our DFT code, 6 runs (119 atoms): 113 to 443 s each on 16 vCPUs (AMD EPYC, Intel Xeon).", "levels of the glass in our DFT code, once with HSE06 and twice with dielectric-dependent PBE0, 6 runs (119 atoms): 193 to 352 s each on 16 vCPUs (AMD EPYC, Intel Xeon).", "melt and quench of the film with PET-MAD, 16 runs (136 atoms): 1,854 to 2,427 s each on 4 vCPUs (AMD EPYC).", "relaxation of the sheet on the film with PET-MAD and D3, 16 runs (172 atoms): 475 to 859 s each on 4 vCPUs (AMD EPYC).", "r²SCAN+rVV10 relaxation of the stack in our DFT code, 16 runs (172 atoms): 51 to 138 s each on 16 vCPUs (AMD EPYC, Intel Xeon)."]}